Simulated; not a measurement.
{"series": "A molecule parts over two of the surface's atoms (the etchant: HF; the surface: GaN(0001), with three F for every four top Ga atoms; the site: 2; the cation's halogens: F; the atoms to which its halves are drawn: Ga and N)", "what_changes": "the proton's relay", "about": "These values are gathered from the members' own records, and the series may have further members that aren't given here. A pair of members is compared in the methods that have both. The methods disagree on it if two put it in opposite orders, each by more than any stated margin, and it's otherwise too close to tell if one is within that margin. Signs are counted likewise. A percentage is null where the mean size is within the margin. Agreement between methods doesn't show that they're right.", "quantities": [{"quantity": "the reaction energy, in eV", "methods_and_checks": ["Plane-wave PAW DFT on slabs in the DFT code, with no zero-point terms. A learned potential proposed the structures, r²SCAN+rVV10 converged them, and any other method is a single point on those. This sort of step hasn't been checked against measurements. Where 17 saddles from the same search were set against experiments, mostly for small molecules on silicon and metals, r²SCAN+rVV10's energy from the gas was off by 0.38 eV on average (70% of their mean size), and too low in 16. RPBE has no dispersion term, so can put a state that dispersion binds, as it does a large adsorbed molecule, far too high. The methods' agreement is therefore also counted without it. A relay comes back unchanged, so it can't change this energy. Any differences here only show which forms of the surface and the product each case's search found."]}, {"quantity": "the adsorption energy, in eV", "methods_and_checks": ["Plane-wave PAW DFT on slabs in the DFT code, with no zero-point terms. A learned potential proposed the structures, r²SCAN+rVV10 converged them, and any other method is a single point on those. This sort of step hasn't been checked against measurements. Where 17 saddles from the same search were set against experiments, mostly for small molecules on silicon and metals, r²SCAN+rVV10's energy from the gas was off by 0.38 eV on average (70% of their mean size), and too low in 16. RPBE has no dispersion term, so can put a state that dispersion binds, as it does a large adsorbed molecule, far too high. The methods' agreement is therefore also counted without it."], "members": [{"member": "H₂O", "note": "Its own record lists a doubt. Its path starts after some of the surface's atoms have changed their bonds, whose barrier wasn't calculated. In its path's product the new halogen lies nearer to a second cation, Ga91.", "r²SCAN+rVV10": -3.34, "HSE06-D3(BJ)": -3.15, "rev-vdW-DF2": -2.81, "RPBE": -1.81, "ωB97M-V": -3.13}, {"member": "none", "note": "Its own record lists a doubt. Its path starts after some of the surface's atoms have changed their bonds, whose barrier wasn't calculated.", "r²SCAN+rVV10": -1.31, "HSE06-D3(BJ)": -1.03, "rev-vdW-DF2": -1.05, "RPBE": -0.44, "ωB97M-V": -1.18}], "agreement": {"margin": 0.03, "all methods but RPBE": {"on_each_member's_sign": {"agree": 2, "disagree": 0}, "on_each_pair's_order": {"agree": 1, "disagree": 0}}, "all methods": {"on_each_member's_sign": {"agree": 2, "disagree": 0}, "on_each_pair's_order": {"agree": 1, "disagree": 0}}, "HSE06-D3(BJ) against r²SCAN+rVV10": {"on_each_member's_sign": {"agree": 2, "disagree": 0}, "on_each_pair's_order": {"agree": 1, "disagree": 0}, "mean_difference": 0.235, "mean_absolute_difference_as_percent_of_the_mean_size": 10.1, "mean_absolute_difference_in_changes_between_members_as_percent_of_their_mean_size": 4.4}, "rev-vdW-DF2 against r²SCAN+rVV10": {"on_each_member's_sign": {"agree": 2, "disagree": 0}, "on_each_pair's_order": {"agree": 1, "disagree": 0}, "mean_difference": 0.395, "mean_absolute_difference_as_percent_of_the_mean_size": 17.0, "mean_absolute_difference_in_changes_between_members_as_percent_of_their_mean_size": 13.3}, "ωB97M-V against r²SCAN+rVV10": {"on_each_member's_sign": {"agree": 2, "disagree": 0}, "on_each_pair's_order": {"agree": 1, "disagree": 0}, "mean_difference": 0.17, "mean_absolute_difference_as_percent_of_the_mean_size": 7.3, "mean_absolute_difference_in_changes_between_members_as_percent_of_their_mean_size": 3.9}, "RPBE against r²SCAN+rVV10": {"on_each_member's_sign": {"agree": 2, "disagree": 0}, "on_each_pair's_order": {"agree": 1, "disagree": 0}, "mean_difference": 1.2, "mean_absolute_difference_as_percent_of_the_mean_size": 51.6, "mean_absolute_difference_in_changes_between_members_as_percent_of_their_mean_size": 32.5}}}]}